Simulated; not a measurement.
{"formula": "CaVO2", "space_group": "R-3m", "property": "magnetic ground state among collinear orders", "method": {"name": "r²SCAN+U (U = 1 eV on V)", "program": "dft", "known_error": "On oxides and halides with a U in our tests, it told rightly whether a magnet has a net moment or is an antiferromagnet in 158 of 184, missed measured ordered moments by 0.3 μB on average, and gave an order to 10 of 11 that really have none."}, "notes": ["The moments are spins alone, and a site's is that within a sphere whose radius is about 0.4 of its atom's shortest bond.", "In our tests on oxides, the gap in r²SCAN with a U missed measured ones by 0.5 eV on average, and was about as often too wide as too narrow."], "caution": "Some of these results are doubtful; see the notes after them.", "values": {"magnetic_order": "antiferromagnetic", "kind_of_order_is_decided_in_this_method": true, "net_moment_μB_per_formula_unit": 0.0, "site_moments_μB": {"V": [2.2, -2.2]}, "list_of_orders": [{"order": "spins opposed in 2/3 of the V–V pairs at 3.26 Å, 2/3 at 5.43 Å and 1/3 at 5.65 Å", "energy_meV_per_magnetic_atom": -114}, {"order": "the ground state's order (spins opposed in 2/3 of the V–V pairs at 3.26 Å, half at 5.43 Å and 1/3 at 5.65 Å)", "energy_meV_per_magnetic_atom": -114}, {"order": "spins opposed in 2/3 of the V–V pairs at 3.26 Å, 1/3 at 5.43 Å and 1/3 at 5.65 Å", "energy_meV_per_magnetic_atom": -114}, {"order": "spins opposed in 2/3 of the V–V pairs at 3.26 Å, 1/3 at 5.43 Å and 2/3 at 5.65 Å", "energy_meV_per_magnetic_atom": -113}, {"order": "parallel spins", "energy_meV_per_magnetic_atom": 0}]}, "structure": {"cell": {"a": 3.23, "c": 15.419}, "sites": [["Ca", "3a", 0, 0, 0], ["V", "3b", 0, 0, 0.5], ["O", "6c", 0, 0, 0.2422]], "relaxed_in": "r²SCAN+U (U = 1 eV on V)", "starting_structure": "a calculated one from the Open Quantum Materials Database"}, "ground_state": {"method": "r²SCAN+U", "program": "dft", "energy_above_hull_meV_per_atom": 26}, "notes_on_the_results": {"notes": ["By their coarse meshes of k-points, the list's energies can be several meV off.", "The lowest calculated mixture of competing phases rests on the fitted energy of V, with which that metal's compounds are usually off by 0.1 eV for each of its atoms, and seldom by over 0.3. Alloys and other metal-rich compounds of V are left out in r²SCAN+U, and one of them might lower the mixture.", "Spins are opposed in 2/3 of the V–V pairs at 3.23 Å.", "This is the lowest state found from ten collinear starts. The list's distances and energies, per V, are from rougher runs with fewer k-points, on the structure relaxed from parallel spins. With the two compared states relaxed and with the full k-points, this state lies 129 meV per V below parallel spins. The order that is lowest in the list has no final run to set against this one, so the pattern of the opposed spins is in doubt. In rougher runs, whose k-points may differ, another magnetic order has nearly the lowest one's energy, and a gap in r²SCAN+U that is about 0.3 eV narrower. The list leaves out further states, from −112 up.", "By our own fit to the orders' energies, the V–V pairs at 3.26 Å favour opposed spins, yet this order has 1/3 of them parallel. So a non-collinear order, which this search leaves out, is likely to be lower on the undistorted crystal, although this order's distortion can make up for that.", "In its magnetic order, a distortion strains the crystal by up to 0.4% and shifts atoms by up to 0.03 Å, which is averaged out in the structure that is given."]}}